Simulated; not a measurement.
{"formula": "BaZnF4", "space_group": "Cmc2_1", "property": "point defect", "of": {"defect": "Zn vacancy"}, "method": {"name": "r²SCAN supercell at one k-point, searched from several starting structures in PBEsol, corrected for its size, and set against HSE06's band edges", "program": "VASP 6.6.1, with our DFT code for the band edges and the permittivity, and pydefect 0.10.1 for the correction", "known_error": "This sort of defect wasn't checked systematically, but donors' levels deeper than 0.1 eV were 0.4 eV from measured ones on average, and anion vacancies' 0.6 eV, and localised holes were up to 0.8 eV too deep; formation energies were 0.5 eV off for Schottky and Frenkel pairs, nearly all in halides, and a like calculation of neutral oxygen vacancies was 0.8 eV off."}, "notes": ["Charges from +2 to −2 were calculated, in a supercell of 48 atoms whose images lie 9.5 Å apart. There, at one mean-value k-point, away from Γ, VASP relaxed 29 defect structures with PBEsol, and then, with r²SCAN, the best at each charge that the defect held. A relaxation stops, often at its first step in the second functional, once it is predicted to gain under 4 meV more in the first or 8 meV in the second, and that gain is counted. One that runs out of steps may have up to 50 meV left. The size correction (after Kumagai and Oba) uses a static permittivity of 9.7 to 16.3 by axis.", "The remaining notes are on the crystal's structure and ground state.", "The gap of a halide in r²SCAN is typically 25 to 35% too narrow, by our tests."], "caution": "Some of these results are doubtful; see the notes after them.", "structure": {"cell": {"a": 4.212, "b": 14.497, "c": 5.823}, "sites": [["Ba", "4a", 0, 0.1463, 0], ["Zn", "4a", 0, 0.4122, 0.0375], ["F", "4a", 0, 0.0777, 0.5483], ["F", "4a", 0, 0.3012, 0.2394], ["F", "4a", 0, 0.3312, 0.767], ["F", "4a", 0, 0.4718, 0.3615]], "relaxed_in": "r²SCAN", "starting_structure": "a measured one from the Crystallography Open Database"}, "values": {"host_band_gap_eV": 7.14, "stable_charges": [0, -1, -2], "further_charges_may_be_stable": true, "transition_levels": [{"charges": "0/-1", "above_valence_band_eV": null, "below_conduction_band_eV": null}, {"charges": "-1/-2", "above_valence_band_eV": 2.29, "below_conduction_band_eV": 4.85, "kind": "hole localised at the defect"}], "formation_energy_with_fermi_level_at_valence_band_top_eV": {"0": null, "-1": 3.02, "-2": 5.31}, "formation_energy_with_fermi_level_in_mid_gap_eV": -1.83, "growth_for_these_energies": {"favours_the_defect": "most", "chemical_potentials_from_elements_at_0_K_eV": {"Zn": -5.73}, "in_equilibrium_with": ["F₂ gas at 1000 K and 1 bar", "solid BaF₂ from the Materials Project", "solid Ba₆Zn₇F₂₆ from the Materials Project"]}, "opposite_growth": {"chemical_potentials_from_elements_at_0_K_eV": {"Zn": 0.0}, "in_equilibrium_with": ["elemental Zn"], "adds_to_formation_energy_eV": 5.73}, "unpaired_electrons": {"-1": 1, "-2": 0}, "capture_of_a_carrier": {"charge_before": -1, "captures": "electron", "zero_phonon_line_eV": 4.85, "relaxation_energy_eV": 1.68, "mean_phonon_energy_meV": 60, "huang_rhys_factor": 28.1, "classical_barrier_to_nonradiative_capture_eV": 1.5, "emission_peak_if_radiative_eV": 3.17, "emission_width_at_300_K_eV": 0.82}}, "ground_state": {"method": "r²SCAN", "program": "our DFT code", "energy_above_hull_meV_per_atom": 2, "magnetic_order": "none"}, "notes_on_the_results": {"notes": ["Aligned by the mean electrostatic potential, HSE06's valence-band top lies 1.31 eV below r²SCAN's, and its conduction-band bottom 0.45 eV above r²SCAN's, whose gap is 5.37 eV with the supercell's settings. Unless it is said below, a deep level stays put while those edges move, so its depth changes by that edge's shift.", "The level (0/−1) isn't given: a further hole may well be held like the one before it, but this method can't show how deeply. At the level (−1/−2) the hole is localised on a single Zn (one with 6 F neighbours). Its energy is taken from the orbital that it empties, in the distorted cell with that orbital filled, since r²SCAN would spread it out, and moves with the valence-band top from r²SCAN to HSE06. It isn't known whether the defect can turn positive.", "At a charge of −2, its 6 nearest F (at first 1.96 to 2.11 Å away) move by up to 0.4 Å outwards. At a charge of −1 the defect has the localised hole. 56% of its orbital is on one Zn, with 42% in all on four F nearby. The Zn's 6 bonds to F, of 1.96 to 2.17 Å, shorten by between 0.03 and 0.16 Å.", "At a charge of 0 it or the atoms near it can rearrange, but the best such structure that was found misses being stable by 0.21 eV where it comes nearest: one F atom nearby moves 1.3 Å towards the site, and then has 2 F at 1.66 to 1.82 Å, while one other F atom moves 0.9 Å.", "These energies put the crystal 2 meV per atom above its competing phases of other formulas, which is within the functional's error, so it is taken as level with them, which narrows the chemical potentials' range or fixes them.", "At a charge of −1 the defect can capture an electron from the conduction-band bottom, which frees 4.85 eV. The atoms then move, by 4.5 amu^½ Å in mass-weighted distance, and give 1.68 eV to phonons, so the emission peaks at 3.17 eV. Of that relaxation, 0.64 eV is the correction for the cell's size, mostly for the ions' polarisation beyond it. The motion and its forces are only those within the cell. By the forces that set off that motion, the phonons' mean energy is 60 meV, and so the Huang–Rhys factor is 28. That makes the band 0.74 eV wide at half its height in the cold, and 0.82 eV at 300 K. The two states' parabolas cross 1.5 eV up, which is the classical barrier to capture without light. Any error in HSE06's gap passes into these energies. Stiff modes rule the phonons' mean energy, so the Huang–Rhys factor is a lower bound. The electron is taken from its band's edge, though by this method it first traps itself in this crystal, by 0.46 eV, which would lower the zero-phonon line by as much. In our tests in GaN, this method's emission peaks were 0.15 to 0.9 eV too low.", "At a charge of +2 and 0 at least one starting structure didn't settle, or rearranged the whole cell, and is left out. At a charge of 0 or above, the vacancy's holes can bond the anions around it in many ways. So further starting structures brought those anions together, or moved one towards the empty site. The most promising new structures, if any, were also relaxed in r²SCAN, and count where it finds them clearly lower. A still lower one isn't ruled out.", "These further numbers aren't settled. By r²SCAN's own states, at 0 and −2, without the trapped one, (0/−2) lies 1.14 eV above the valence-band top.", "By this method a hole also traps itself in the perfect crystal, by 1.40 eV, so no more than the rest of its depth binds it to the defect.", "These numbers aren't settled, and are only for information. With the Fermi level at the valence-band top, the formation energy came out at 2.82 eV or less at a charge of 0. A bound isn't a run's energy, but that of the next charge with a weakly bound carrier added.", "F₂ is taken as no richer than at 1000 K and 1 bar, and all else is at 0 K. With the Fermi level less than 4.48 eV below the conduction-band bottom its energy is below zero, so it would form until it had pushed the Fermi level back.", "Only the nearest neighbours are listed, so longer bonds may be left out. HSE06 often makes so wide a gap too narrow, by a few tenths of an eV or, in the widest, by over 2 eV, so levels may lie further from one edge or both than is given, and one just inside the true gap may be missed. The edges' error also passes into the formation energies of charged states, and of those with a shallow or localised carrier."]}, "run_times": {"this_property": ["Our DFT code, r²SCAN single point (12 atoms, 48 k-points): 11 s on 4 vCPUs (AMD EPYC).", "Our DFT code, HSE06 single point with band energies (12 atoms, 36 k-points, bands at 3 k-points): 51 s on 16 vCPUs (AMD EPYC).", "Our DFT code, r²SCAN single point with band energies (12 atoms, 135 k-points, bands at 4 k-points): 13 s on 4 vCPUs (AMD EPYC).", "Our DFT code, r²SCAN DFPT Γ-point phonons, permittivity and Born charges with their ground state (12 atoms, 48 k-points, further k-points of its own for the field's response): 24 s on 16 vCPUs (AMD EPYC).", "pydefect, finite-size charge corrections, 23 runs: 2 to 3 s each on 4 vCPUs (AMD EPYC), summing to 50 s.", "Its runs, timed or not, include those on the perfect crystal, and any on an element, but not those behind its hull of competing phases."]}}